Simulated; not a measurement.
{"formula": "Pd3Pt3Cu2", "space_group": "Pmmm", "property": "plasma frequency and Fermi velocity", "method": {"name": "r²SCAN", "program": "The DFT code and BoltzTraP2 26.3.1", "known_error": "In our tests on 28 metals, its plasma frequencies missed the measured ones by 13% in the median and were mostly too high, most of all in the magnets Fe and FeSn, at 1.7 and 2.6 times the measured."}, "notes": ["BoltzTraP2 interpolated the bands from 14712 irreducible k-points. The sums over the Fermi surface are at 300 K, without spin–orbit coupling. The plasma frequency is Drude's, unscreened. All electrons are taken to have one mean free path λ, which isn't calculated. Correlations that make electrons heavier are left out."], "structure": {"cell": {"a": 3.846, "b": 3.87, "c": 7.667}, "sites": [["Pd", "1a", 0, 0, 0], ["Pd", "1c", 0, 0, 0.5], ["Pd", "1f", 0.5, 0.5, 0], ["Pt", "1h", 0.5, 0.5, 0.5], ["Pt", "2r", 0, 0.5, 0.2498], ["Cu", "2s", 0.5, 0, 0.2495]], "relaxed_in": "r²SCAN", "starting_structure": "a calculated one from the Alexandria database"}, "values": {"plasma_frequency_eV": 6.28, "rms_fermi_velocity_1e5_m_per_s": 4.75, "resistivity_times_mean_free_path_1e-16_ohm_m2": 6.74, "lowest_plasma_frequency_eV": 6.0, "highest_plasma_frequency_eV": 6.56, "resistivity_times_mean_free_path_along_best_axis_1e-16_ohm_m2": 6.35, "resistivity_times_mean_free_path_along_worst_axis_1e-16_ohm_m2": 7.15}, "ground_state": {"method": "r²SCAN", "program": "dft", "energy_above_hull_meV_per_atom": 7, "magnetic_order": "none"}, "notes_on_the_results": {"notes": ["The plasma frequency is 6.56 eV along c, 6.27 along a and 6.00 along b, with a root mean square of 6.28. On their own k-mesh, these sums have 0.95 states per eV and atom at the Fermi level.", "The resistivity times λ is 6.35 × 10⁻¹⁶ Ω m² along c, 6.77 along a and 7.15 along b, with a harmonic mean of 6.74."]}, "run_times": {"this_property": ["r²SCAN single point with band energies (8 atoms, 392 k-points, bands at 125 k-points): 25 s on 4 vCPUs (AMD EPYC).", "r²SCAN single point with band energies, 30 runs (8 atoms, 392 k-points): from 10 s (bands at 304 k-points) to 22 s (bands at 893 k-points) on 16 vCPUs (AMD EPYC), summing to 8.7 min.", "BoltzTraP2, band interpolation and Boltzmann transport, 4 runs (8 atoms, 8 bands): from 11 s (125 irreducible k-points) to 26 s (1,956 irreducible k-points) on 4 vCPUs (Intel Xeon), summing to 59 s.", "BoltzTraP2, band interpolation and Boltzmann transport, 2 runs (8 atoms, 8 bands): 2.0 min (5,355 irreducible k-points) and 15 min (14,712 irreducible k-points) on 32 vCPUs.", "Together these used 11 vCPU-hours."]}}